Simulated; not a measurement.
{"formula": "Zr4Se5S", "space_group": "C2/m", "property": "relaxed structure and formation energy", "method": {"name": "r²SCAN", "program": "dft", "known_error": "On compounds other than oxides and halides in our tests, it missed measured formation enthalpies by 0.06 eV per atom and volumes by 1.6% on average. Its competing phases and elements may have used any of our builds. Put on one zero, their energies agreed within 0.13 meV per atom in nine of ten, but about one magnetic run in fifty ended in another state."}, "notes": ["A learned potential took the relaxation's first steps, and DFT finished it. No distortion of lower symmetry was looked for, except any that an order of spins or orbitals brings, so the crystal may be unstable against one.", "The hull is built from a list of measured and predicted phases of these elements, in the same method. Most of those were relaxed by a learned potential and then loosely by DFT, which in a few left the potential's cell as it was.", "In our tests the cohesive energies of 22 transition metals missed by 0.4 eV per atom on average, and a compound carries its elements' errors in proportion.", "The states at the Fermi level are averaged over about 0.1 eV.", "A label such as Zr1 counts that element's sites, in the structure's order.", "Our list of phases has no other structure of this formula, so none was compared."], "structure": {"cell": {"a": 16.512, "b": 3.777, "c": 7.512, "beta": 102.34}, "sites": [["Zr", "4i", 0.1565, 0, 0.5796], ["Zr", "4i", 0.5001, 0, 0.7293], ["Se", "2a", 0, 0, 0], ["Se", "4i", 0.3291, 0, 0.6763], ["Se", "4i", 0.3345, 0, 0.166], ["S", "2c", 0, 0, 0.5]], "relaxed_in": "r²SCAN", "before_relaxation": {"source": "a calculated one from the Alexandria database", "space_group": "C2/m", "cell": {"a": 16.541, "b": 3.776, "c": 7.56, "beta": 101.99}, "sites": [["Zr", "4i", 0.157, 0, 0.5755], ["Zr", "4i", 0.4997, 0, 0.7292], ["Se", "2a", 0, 0, 0], ["Se", "4i", 0.3285, 0, 0.6824], ["Se", "4i", 0.3346, 0, 0.1676], ["S", "2c", 0, 0, 0.5]]}}, "values": {"formation_energy_eV_per_atom": -1.592, "energy_above_hull_meV_per_atom": 48, "cohesive_energy_eV_per_atom": 5.43, "band_gap_eV": 0.0, "states_at_fermi_level_per_eV_per_atom": 0.24, "unenhanced_sommerfeld_coefficient_mJ_per_K2_per_mol_of_atoms": 0.57, "density_g_per_cm3": 5.75, "volume_Å3_per_atom": 22.88, "magnetic_order": "none", "dimensions_of_bonding": 3, "is_polar": false, "nearest_neighbours_Å": {"Zr–S": 2.52, "Zr–Se": 2.67}, "neighbours": {"Zr1": "1 S at 2.52 Å and 5 Se (2 at 2.67, 2 at 2.74 and 1 at 2.79 Å) [ZrSSe₅ octahedron, angles 85 to 94°]", "Zr2": "2 S at 2.56 Å, 4 Se (1 at 2.68, 1 at 2.77 and 2 at 2.78 Å) and 1 Zr at 3.44 Å [ZrS₂Se₄ octahedron, angles 86 to 95°]", "Se1": "4 Zr at 2.78 Å", "Se2": "4 Zr (2 at 2.74, 1 at 2.77 and 1 at 2.79 Å)", "Se3": "3 Zr (2 at 2.67 and 1 at 2.68 Å)", "S": "6 Zr (2 at 2.52 and 4 at 2.56 Å)"}, "lowest_mixture_of_other_formulas": [{"formula": "Zr2Se3", "space_group": "Cc", "share_of_atoms": 0.5, "formation_energy_eV_per_atom": -1.59, "structure_is_by_analogy": true}, {"formula": "ZrSe2", "space_group": "P-3m1", "share_of_atoms": 0.3, "formation_energy_eV_per_atom": -1.577, "structure_is_from": "the Materials Project"}, {"formula": "ZrS", "space_group": "P-6m2", "share_of_atoms": 0.2, "formation_energy_eV_per_atom": -1.859, "structure_is_by_analogy": true}], "energy_above_that_mixture_meV_per_atom": 48}, "notes_on_the_results": {"notes": ["Through its 5 Se and 1 S, Zr1 shares edges with 8 Zr, and corners with 2 Zr (Zr–S/Se–Zr 173 to 180°). Through its 4 Se and 2 S, Zr2 shares edges with 8 Zr, and corners with 5 Zr (Zr–S/Se–Zr 173 to 180°).", "The formation energy is relative to ω-Zr (lower in r²SCAN than its usual form), trigonal Se and orthorhombic S₈.", "No lower state came from starting with parallel spins.", "Its electrons could fill whole bands, but these overlap the next by at least 0.84 eV."]}, "run_times": {"relaxation_and_ground_state": ["The learned potential PET-MAD, first guess at the structure, which DFT may not use (10 atoms): 14 s on 4 vCPUs (AMD EPYC).", "r²SCAN single point, 2 runs (10 atoms): 14 s (36 k-points, spin-polarised) and 14 s (160 k-points, light settings) on 4 vCPUs (AMD EPYC).", "r²SCAN single point, 3 runs (10 atoms): from 7 s (450 k-points) to 11 s (160 k-points, spin-polarised, light settings) on 16 vCPUs (AMD EPYC), summing to 27 s.", "r²SCAN relaxation (10 atoms, 200 k-points, 7 steps): 17 s on 16 vCPUs (AMD EPYC).", "r²SCAN single point with band energies (10 atoms, 240 k-points, bands at 282 k-points): 15 s on 16 vCPUs (AMD EPYC).", "Together these used 19 vCPU-minutes."]}}